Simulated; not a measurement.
{"formula": "LaYAuSi3", "space_group": "Fmmm", "property": "relaxed structure and formation energy", "method": {"name": "r²SCAN", "program": "our DFT code", "known_error": "On alloys and other crystals with few anions or none in our tests, it missed measured formation enthalpies by 0.05 eV per atom and volumes by 1.5% on average. Its competing phases and elements may have used one too. Put on one zero, their energies agreed within 0.13 meV per atom in nine of ten, but about one magnetic run in fifty ended in another state."}, "notes": ["A learned potential took the relaxation's first steps, and DFT finished it. No distortion of lower symmetry was looked for, except any that an order of spins or orbitals brings, so the crystal may be unstable against one.", "The values with spin–orbit coupling rest on a further run, with no atom moved. All the others leave it out. In our tests on six compounds, our DFT code and VASP differed by 0.01 eV per atom on average in the coupling's effect on the formation energy.", "The hull is built from a list of measured and predicted phases of these elements, in the same method. Most of those were relaxed by a learned potential and then loosely by DFT, which in a few left the potential's cell as it was.", "In our tests the cohesive energies of 22 transition metals missed by 0.4 eV per atom on average, and a compound carries its elements' errors in proportion.", "The states at the Fermi level are averaged over about 0.1 eV.", "A label such as Si1 counts that element's sites, in the structure's order.", "The formation energy is relative to double hcp La, hcp Y (ferromagnetic in r²SCAN, unlike the real metal; the moments lower that metal by about 40 meV per Y atom), fcc Au and diamond Si.", "Our list of phases has no other structure of this formula, so none was compared."], "structure": {"cell": {"a": 8.207, "b": 8.654, "c": 14.314}, "sites": [["La", "8h", 0, 0.2445, 0], ["Y", "8f", 0.25, 0.25, 0.25], ["Au", "8i", 0, 0, 0.33], ["Si", "8i", 0, 0, 0.1642], ["Si", "16n", 0.2477, 0, 0.0831]], "relaxed_in": "r²SCAN", "before_relaxation": {"source": "a calculated one from the Open Quantum Materials Database", "space_group": "Fmmm", "cell": {"a": 8.251, "b": 8.592, "c": 14.367}, "sites": [["La", "8h", 0, 0.2443, 0], ["Y", "8f", 0.25, 0.25, 0.25], ["Au", "8i", 0, 0, 0.3305], ["Si", "8i", 0, 0, 0.1639], ["Si", "16n", 0.247, 0, 0.0829]]}}, "values": {"formation_energy_eV_per_atom": -0.869, "energy_above_hull_meV_per_atom": 8, "cohesive_energy_eV_per_atom": 5.11, "band_gap_eV": 0.0, "states_at_fermi_level_per_eV_per_atom": 0.31, "unenhanced_sommerfeld_coefficient_mJ_per_K2_per_mol_of_atoms": 0.73, "density_g_per_cm3": 6.65, "volume_Å3_per_atom": 21.18, "magnetic_order": "none", "formation_energy_with_spin_orbit_eV_per_atom": -0.886, "band_gap_with_spin_orbit_eV": 0.0, "states_at_fermi_level_with_spin_orbit_per_eV_per_atom": 0.3, "dimensions_of_bonding": 3, "is_polar": false, "nearest_neighbours_Å": {"Si–Si": 2.34, "Au–Si": 2.37, "La–Si": 3.16, "Y–Au": 3.19}, "neighbours": {"La": "10 Si (2 at 3.16, 4 at 3.17 and 4 at 3.25 Å) and 2 Au at 3.29 Å", "Y": "4 Au at 3.19 Å and 8 Si at 3.22 Å", "Au": "3 Si (1 at 2.37 and 2 at 2.42 Å), 4 Y at 3.19 Å and 2 La at 3.29 Å", "Si1": "2 Si at 2.34 Å, 1 Au at 2.37 Å, 2 La at 3.16 Å and 4 Y at 3.22 Å", "Si2": "2 Si at 2.34 and 2.38 Å, 1 Au at 2.42 Å, 4 La (2 at 3.17 and 2 at 3.25 Å) and 2 Y at 3.22 Å"}, "lowest_mixture_of_other_formulas": [{"formula": "La2AuSi3", "space_group": "Fmmm", "share_of_atoms": 0.5, "formation_energy_eV_per_atom": -0.906, "structure_is_from": "Alexandria"}, {"formula": "Y2AuSi3", "space_group": "Fmmm", "share_of_atoms": 0.5, "formation_energy_eV_per_atom": -0.846, "structure_is_from": "OQMD"}], "energy_above_that_mixture_meV_per_atom": 8}, "notes_on_the_results": {"notes": ["No lower state came from starting with parallel or opposed spins."]}, "run_times": {"relaxation_and_ground_state": ["The learned potential PET-MAD, first guess at the structure, which DFT may not use (12 atoms): 18 s on 4 vCPUs (Intel Xeon).", "Our DFT code, r²SCAN single point, 7 runs (12 atoms): from 14 s (147 k-points, light settings) to 35 s (147 k-points, spin-polarised, light settings) on 4 vCPUs (AMD EPYC), summing to 2.6 min.", "Our DFT code, r²SCAN single point, 5 runs: from 13 s (12 atoms, 360 k-points) to 20 s (24 atoms, 72 k-points, spin-polarised, light settings) on 16 vCPUs (AMD EPYC), summing to 81 s.", "Our DFT code, r²SCAN relaxation (12 atoms, 189 k-points, 5 steps): 12 s on 16 vCPUs (AMD EPYC).", "Our DFT code, r²SCAN single point with band energies (12 atoms, 192 k-points, bands at 160 k-points): 20 s on 16 vCPUs (AMD EPYC).", "Our DFT code, r²SCAN single point with density of states (12 atoms, 75 k-points, 600-point k-mesh for the density of states): 10 s on 16 vCPUs (AMD EPYC).", "Our DFT code, r²SCAN+SOC single point with density of states (12 atoms, 75 k-points, 600-point k-mesh for the density of states): 33 s on 16 vCPUs (AMD EPYC).", "Together these used 53 vCPU-minutes."]}}